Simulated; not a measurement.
{"formula": "CrNiRhPt", "space_group": "Pmmm", "property": "relaxed structure and formation energy", "method": {"name": "r²SCAN", "program": "dft", "known_error": "On magnetic metals in our tests, it missed measured formation enthalpies by 0.08 eV per atom and volumes by 2% on average. Its competing phases and elements may have used any of our builds. Put on one zero, their energies agreed within 0.13 meV per atom in nine of ten, but about one magnetic run in fifty ended in another state."}, "notes": ["A learned potential took the relaxation's first steps, and DFT finished it. No distortion of lower symmetry was looked for, except any that an order of spins or orbitals brings, so the crystal may be unstable against one.", "The values with spin–orbit coupling rest on a further run, with no atom moved and the spins started along c. All the others leave it out.", "The hull is built from a list of measured and predicted phases of these elements, in the same method. Most of those were relaxed by a learned potential and then loosely by DFT, which in a few left the potential's cell as it was.", "In our tests the cohesive energies of 22 transition metals missed by 0.4 eV per atom on average, and a compound carries its elements' errors in proportion.", "The states at the Fermi level are averaged over about 0.1 eV.", "Our list of phases has no other structure of this formula, so none was compared.", "r²SCAN puts the magnetic metals Cr, Fe and Co too low in energy beside many of their compounds, so one that has been made can seem unstable, most of all where that element is among its competing phases. In our tests, the formation energies of CoSb, Co₂P, Zr₂Co, HfCo₂, FeGe, FeSi and Cr₃Si lay about 0.1 to 0.2 eV per atom above measured ones, but those of Pt's alloys with Cr or Fe (CrPt₃, FePt, FePt₃ and Fe₃Pt) lay about as far below.", "r²SCAN can give a metal moments that are too large, or that the real one lacks, and can choose the wrong order."], "values": {"formation_energy_eV_per_atom": -0.2, "energy_above_hull_meV_per_atom": 41, "cohesive_energy_eV_per_atom": 5.01, "band_gap_eV": 0.0, "states_at_fermi_level_per_eV_per_atom": 1.05, "unenhanced_sommerfeld_coefficient_mJ_per_K2_per_mol_of_atoms": 2.48, "density_g_per_cm3": 12.79, "volume_Å3_per_atom": 13.26, "magnetic_order": "ferrimagnetic", "kind_of_order_is_decided_in_this_method": true, "net_moment_μB_per_formula_unit": 1.45, "formation_energy_with_spin_orbit_eV_per_atom": -0.197, "band_gap_with_spin_orbit_eV": 0.0, "states_at_fermi_level_with_spin_orbit_per_eV_per_atom": 1.08, "dimensions_of_bonding": 3, "is_polar": false, "nearest_neighbours_Å": {"Cr–Rh": 2.62, "Ni–Pt": 2.62}, "neighbours": {"Cr": "4 Rh at 2.62 Å, 4 Pt at 2.65 Å and 4 Ni at 2.70 Å [cuboctahedron]", "Ni": "4 Pt at 2.62 Å, 4 Rh at 2.65 Å and 4 Cr at 2.70 Å [cuboctahedron]", "Rh": "4 Cr at 2.62 Å, 4 Ni at 2.65 Å and 4 Pt at 2.70 Å [cuboctahedron]", "Pt": "4 Ni at 2.62 Å, 4 Cr at 2.65 Å and 4 Rh at 2.70 Å [cuboctahedron]"}, "shortest_distances_of_other_pairs_Å": {"Cr–Cr": 3.63, "Ni–Ni": 3.63, "Rh–Rh": 3.63, "Pt–Pt": 3.63}, "lowest_mixture_of_other_formulas": [{"formula": "CrPt", "space_group": "P4/mmm", "share_of_atoms": 0.333, "formation_energy_eV_per_atom": -0.477, "structure_is_from": "the Materials Project"}, {"formula": "CrRh3", "space_group": "Pm-3m", "share_of_atoms": 0.333, "formation_energy_eV_per_atom": -0.155, "structure_is_from": "the Materials Project"}, {"formula": "Ni3Pt", "space_group": "Pm-3m", "share_of_atoms": 0.333, "formation_energy_eV_per_atom": -0.09, "structure_is_from": "the Materials Project"}], "energy_above_that_mixture_meV_per_atom": 41}, "structure": {"cell": {"a": 3.627, "b": 3.794, "c": 3.855}, "sites": [["Cr", "1a", 0, 0, 0], ["Ni", "1g", 0, 0.5, 0.5], ["Rh", "1f", 0.5, 0.5, 0], ["Pt", "1d", 0.5, 0, 0.5]], "relaxed_in": "r²SCAN", "before_relaxation": {"source": "a calculated one from the Alexandria database", "space_group": "Pmmm", "cell": {"a": 3.666, "b": 3.802, "c": 3.867}, "sites": [["Cr", "1a", 0, 0, 0], ["Ni", "1g", 0, 0.5, 0.5], ["Rh", "1f", 0.5, 0.5, 0], ["Pt", "1d", 0.5, 0, 0.5]]}}, "notes_on_the_results": {"notes": ["The formation energy is relative to antiferromagnetic bcc Cr, ferromagnetic fcc Ni, fcc Rh and fcc Pt."]}, "run_times": {"relaxation_and_ground_state": ["The learned potential PET-OMat, first guess at the structure, which DFT may not use (4 atoms): 8 s on 4 vCPUs (AMD EPYC).", "r²SCAN single point, 14 runs: from 5 s (4 atoms, 180 k-points, spin-polarised) to 31 s (8 atoms, 432 k-points, spin-polarised, light settings) on 4 vCPUs (AMD EPYC), summing to 4.3 min.", "r²SCAN single point (8 atoms, 784 k-points, spin-polarised): 20 s on 16 vCPUs (AMD EPYC).", "r²SCAN relaxation, 7 runs (spin-polarised): from 10 s (4 atoms, 686 k-points, 5 steps) to 30 s (4 atoms, 3,744 k-points, 5 steps) on 16 vCPUs (AMD EPYC), summing to 2.1 min.", "r²SCAN single point with band energies (4 atoms, 3,744 k-points, bands at 615 k-points, spin-polarised): 22 s on 16 vCPUs (AMD EPYC).", "r²SCAN single point with density of states (4 atoms, 2,662 k-points, spin-polarised): 17 s on 16 vCPUs (AMD EPYC).", "r²SCAN+SOC single point with density of states (4 atoms, 2,662 k-points): 33 s on 16 vCPUs (AMD EPYC).", "Together these used 76 vCPU-minutes."]}}